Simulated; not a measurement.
{"series": "Si(CH3)3(N(CH3)2)* → Si(CH3)3* + N(CH3)2*, on the clean faces of conductors", "what_changes": "the face", "about": "These values are gathered from the members' own records, and the series may have further members that aren't given here. A pair of members is compared in the methods that have both. The methods disagree on it if two put it in opposite orders, each by more than any stated margin, and it's otherwise too close to tell if one is within that margin. Signs are counted likewise. A percentage is null where the mean size is within the margin. Agreement between methods doesn't show that they're right.", "quantities": [{"quantity": "the reaction's energy, in eV", "methods_and_checks": ["Plane-wave PAW DFT. rev-vdW-DF2 made the structures and vibrations, from starts that learned potentials proposed, and r²SCAN+rVV10, optB88-vdW and RPBE are single points on those structures. optB88-vdW is close kin to rev-vdW-DF2, so their agreement shows little, and RPBE has no dispersion, so it binds large fragments too weakly. A star marks what is adsorbed. Each fragment is alone in its cell on a clean face, where a film that grows is crowded and rough. Energies are electronic, with no zero-point energy unless they say so. Against 9 binding energies of H, O and small molecules on Ru, Rh and Ir, derived from measurements, the mean absolute error was 0.33 eV (29% of the mean size) in rev-vdW-DF2, 0.49 (43%) in r²SCAN+rVV10, 0.33 (29%) in optB88-vdW and 0.29 (25%) in RPBE. In rev-vdW-DF2, all of them were too strong. RPBE's error is mostly that of NH₃ and two alkanes, which it binds too weakly or not at all. In rev-vdW-DF2, 7 differences between them of over 0.2 eV (0.61 on average) were 25% off, and 100% had the right sign. So rev-vdW-DF2 missed our pass mark (0.2 eV and 25%, with differences under 50% off and 85% right in sign). Trends between faces are barely tested. No measured case had a halogen, a precursor or a large ligand, or was on Mo or a compound."], "members": [{"member": "Mo(110)", "note": "Si(CH3)3(N(CH3)2)* is taken as it lands from the gas, with no full bond from its Si to the slab. A form with one may be much lower, and may be the one in which it lands on another face.", "rev-vdW-DF2": -1.07, "r²SCAN+rVV10": -1.14, "optB88-vdW": -0.92, "RPBE": -0.91}, {"member": "W(110)", "note": "Si(CH3)3(N(CH3)2)* is taken as it lands from the gas, with no full bond from its Si to the slab. A form with one may be much lower, and may be the one in which it lands on another face.", "rev-vdW-DF2": -1.14, "r²SCAN+rVV10": -1.3, "optB88-vdW": -0.94, "RPBE": -0.98}], "agreement": {"margin": 0.05, "all methods but RPBE": {"on_each_member's_sign": {"agree": 2, "disagree": 0}, "on_each_pair's_order": {"agree": 0, "disagree": 0, "too_close_to_tell": 1}}, "all methods": {"on_each_member's_sign": {"agree": 2, "disagree": 0}, "on_each_pair's_order": {"agree": 0, "disagree": 0, "too_close_to_tell": 1}}, "r²SCAN+rVV10 against rev-vdW-DF2": {"on_each_member's_sign": {"agree": 2, "disagree": 0}, "on_each_pair's_order": {"agree": 1, "disagree": 0}, "mean_difference": -0.115, "mean_absolute_difference_as_percent_of_the_mean_size": 10.4, "mean_absolute_difference_in_changes_between_members_as_percent_of_their_mean_size": 128.6}, "optB88-vdW against rev-vdW-DF2": {"on_each_member's_sign": {"agree": 2, "disagree": 0}, "on_each_pair's_order": {"agree": 0, "disagree": 0, "too_close_to_tell": 1}, "mean_difference": 0.175, "mean_absolute_difference_as_percent_of_the_mean_size": 15.8, "mean_absolute_difference_in_changes_between_members_as_percent_of_their_mean_size": 71.4}, "RPBE against rev-vdW-DF2": {"on_each_member's_sign": {"agree": 2, "disagree": 0}, "on_each_pair's_order": {"agree": 1, "disagree": 0}, "mean_difference": 0.16, "mean_absolute_difference_as_percent_of_the_mean_size": 14.5, "mean_absolute_difference_in_changes_between_members_as_percent_of_their_mean_size": 0.0}}}, {"quantity": "the barrier, as the rise from the reactants to the highest of them, the top and the products, in eV", "methods_and_checks": ["Plane-wave PAW DFT. rev-vdW-DF2 made the structures and vibrations, from starts that learned potentials proposed, and r²SCAN+rVV10, optB88-vdW and RPBE are single points on those structures. optB88-vdW is close kin to rev-vdW-DF2, so their agreement shows little, and RPBE has no dispersion, so it binds large fragments too weakly. A star marks what is adsorbed. Each fragment is alone in its cell on a clean face, where a film that grows is crowded and rough. Energies are electronic, with no zero-point energy unless they say so. Against 15 barriers of small molecules on Ru, Rh, Ir and NiAl, derived from measurements (three are those of functionals that match molecular beams, one of them RPBE), the mean absolute error was 0.41 eV (46% of the mean size) in rev-vdW-DF2, 0.50 (55%) in r²SCAN+rVV10, 0.35 (39%) in optB88-vdW and 0.16 (18%) in RPBE. On average rev-vdW-DF2 put the 7 from the gas 0.56 eV (77%) too low, the 5 splittings on the surface 0.29 eV (31%) too low and the 3 recombinations 0.28 eV (22%) too high. In rev-vdW-DF2, 29 differences between them of over 0.2 eV (0.87 on average) were 58% off, and 86% had the right sign. So rev-vdW-DF2 missed our pass mark (0.2 eV and 25%, with differences under 50% off and 85% right in sign). RPBE met it. Trends between faces are barely tested. No measured case had a halogen, a precursor or a large ligand, or was on Mo or a silicide."], "members": [{"member": "Mo(110)", "note": "On the lowest proposed path DFT couldn't converge this step's saddle, so the barrier is only an estimate, which may be too high or too low. Si(CH3)3(N(CH3)2)* is taken as it lands from the gas, with no full bond from its Si to the slab. A form with one may be much lower, and may be the one in which it lands on another face. ", "rev-vdW-DF2": 0.93, "r²SCAN+rVV10": 0.95, "optB88-vdW": 1.09, "RPBE": 1.27}, {"member": "W(110)", "note": "On the lowest proposed path DFT couldn't converge this step's saddle, so the barrier is only an estimate, which may be too high or too low. Si(CH3)3(N(CH3)2)* is taken as it lands from the gas, with no full bond from its Si to the slab. A form with one may be much lower, and may be the one in which it lands on another face.", "rev-vdW-DF2": 0.62, "r²SCAN+rVV10": 0.54, "optB88-vdW": 0.83, "RPBE": 1.04}], "agreement": {"margin": 0.05, "all methods but RPBE": {"on_each_member's_sign": {"agree": 2, "disagree": 0}, "on_each_pair's_order": {"agree": 1, "disagree": 0}}, "all methods": {"on_each_member's_sign": {"agree": 2, "disagree": 0}, "on_each_pair's_order": {"agree": 1, "disagree": 0}}, "r²SCAN+rVV10 against rev-vdW-DF2": {"on_each_member's_sign": {"agree": 2, "disagree": 0}, "on_each_pair's_order": {"agree": 1, "disagree": 0}, "mean_difference": -0.03, "mean_absolute_difference_as_percent_of_the_mean_size": 6.5, "mean_absolute_difference_in_changes_between_members_as_percent_of_their_mean_size": 32.3}, "optB88-vdW against rev-vdW-DF2": {"on_each_member's_sign": {"agree": 2, "disagree": 0}, "on_each_pair's_order": {"agree": 1, "disagree": 0}, "mean_difference": 0.185, "mean_absolute_difference_as_percent_of_the_mean_size": 23.9, "mean_absolute_difference_in_changes_between_members_as_percent_of_their_mean_size": 16.1}, "RPBE against rev-vdW-DF2": {"on_each_member's_sign": {"agree": 2, "disagree": 0}, "on_each_pair's_order": {"agree": 1, "disagree": 0}, "mean_difference": 0.38, "mean_absolute_difference_as_percent_of_the_mean_size": 49.0, "mean_absolute_difference_in_changes_between_members_as_percent_of_their_mean_size": 25.8}}}]}